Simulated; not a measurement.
{"formula": "SiO2", "space_group": "P2_1/c", "property": "Raman spectrum", "method": {"name": "harmonic modes at Γ, from force constants, Born charges and Raman tensors by perturbation theory in r²SCAN, with Placzek's formula for a powder's areas at 532 nm and 300 K, off resonance", "program": "The DFT code, with our own scripts for the modes, their symmetries and their areas", "known_error": "In our tests on 40 insulators, half of 110 measured Raman lines were met within 1.4%, and nine in ten within 7%; the line of largest area was the one that is measured strongest in 8 of 10 crystals (whose spectra we took from memory), and no efficiency was set against a measured one."}, "notes": ["Strongest means of largest area. Widths aren't calculated, and a narrow line may stand taller.", "Only a few kinds of bond are examined in naming a mode's motion, so it may also stretch others.", "The remaining notes are on the crystal's structure and ground state.", "The gap in r²SCAN is typically 20 to 30% too narrow, by our tests."], "caution": "Some of these results are doubtful; see the notes after them.", "values": {"lines_allowed_by_symmetry": 36, "strongest_line_cm-1": 194, "strongest_line_percent_of_area": 32, "strongest_line_efficiency_1e-9_per_cm_per_sr": 22, "total_efficiency_1e-9_per_cm_per_sr": 69, "lines": [{"frequency_cm-1": 38, "symmetry": "Ag", "area_percent_of_strongest": null, "kinetic_energy_and_motion": "O 87%"}, {"frequency_cm-1": 47, "symmetry": "Bg", "area_percent_of_strongest": null, "kinetic_energy_and_motion": "O 65%, Si 35%"}, {"frequency_cm-1": 55, "symmetry": "Bg", "area_percent_of_strongest": 15, "kinetic_energy_and_motion": "O 63%, Si 37%"}, {"frequency_cm-1": 56, "symmetry": "Ag", "area_percent_of_strongest": 19, "kinetic_energy_and_motion": "O 68%, Si 32%"}, {"frequency_cm-1": 87, "symmetry": "Ag", "area_percent_of_strongest": 19, "kinetic_energy_and_motion": "O 77%, Si 23%"}, {"frequency_cm-1": 166, "symmetry": "Ag", "area_percent_of_strongest": 5, "kinetic_energy_and_motion": "O 85%"}, {"frequency_cm-1": 194, "symmetry": "Ag", "area_percent_of_strongest": 100, "kinetic_energy_and_motion": "O 54%, Si 46%"}, {"frequency_cm-1": 237, "symmetry": "Bg", "area_percent_of_strongest": "<1", "kinetic_energy_and_motion": "O 85%, Si 15%"}, {"frequency_cm-1": 275, "symmetry": "Bg", "area_percent_of_strongest": "<1", "kinetic_energy_and_motion": "O 68%, Si 32%"}, {"frequency_cm-1": 298, "symmetry": "Bg", "area_percent_of_strongest": 2, "kinetic_energy_and_motion": "O 83%, Si 17%"}, {"frequency_cm-1": 298, "symmetry": "Ag", "area_percent_of_strongest": 2, "kinetic_energy_and_motion": "O 83%, Si 17%"}, {"frequency_cm-1": 301, "symmetry": "Bg", "area_percent_of_strongest": 1, "kinetic_energy_and_motion": "O 85%"}, {"frequency_cm-1": 354, "symmetry": "Ag", "area_percent_of_strongest": "<1", "kinetic_energy_and_motion": "O 65%, Si 35%"}, {"frequency_cm-1": 370, "symmetry": "Ag", "area_percent_of_strongest": 13, "kinetic_energy_and_motion": "O 78%, Si 22%"}, {"frequency_cm-1": 395, "symmetry": "Bg", "area_percent_of_strongest": "<1", "kinetic_energy_and_motion": "O 81%, Si 19%"}, {"frequency_cm-1": 402, "symmetry": "Bg", "area_percent_of_strongest": "<1", "kinetic_energy_and_motion": "O 94%"}, {"frequency_cm-1": 411, "symmetry": "Ag", "area_percent_of_strongest": 80, "kinetic_energy_and_motion": "O 84%, Si 16%"}, {"frequency_cm-1": 420, "symmetry": "Ag", "area_percent_of_strongest": 31, "kinetic_energy_and_motion": "O 69%, Si 31%"}, {"frequency_cm-1": 426, "symmetry": "Bg", "area_percent_of_strongest": "<1", "kinetic_energy_and_motion": "O 78%, Si 22%"}, {"frequency_cm-1": 465, "symmetry": "Ag", "area_percent_of_strongest": 11, "kinetic_energy_and_motion": "O 77%, Si 23%"}, {"frequency_cm-1": 476, "symmetry": "Bg", "area_percent_of_strongest": "<1", "kinetic_energy_and_motion": "O 74%, Si 26%"}, {"frequency_cm-1": 618, "symmetry": "Ag", "area_percent_of_strongest": "<1", "kinetic_energy_and_motion": "Si 62%, O 38%"}, {"frequency_cm-1": 721, "symmetry": "Bg", "area_percent_of_strongest": "<1", "kinetic_energy_and_motion": "Si 75%, O 25%"}, {"frequency_cm-1": 741, "symmetry": "Bg", "area_percent_of_strongest": "<1", "kinetic_energy_and_motion": "Si 61%, O 39%"}, {"frequency_cm-1": 777, "symmetry": "Ag", "area_percent_of_strongest": 4, "kinetic_energy_and_motion": "Si 91%; stretches Si–O"}, {"frequency_cm-1": 786, "symmetry": "Bg", "area_percent_of_strongest": "<1", "kinetic_energy_and_motion": "Si 82%, O 18%; stretches Si–O"}, {"frequency_cm-1": 791, "symmetry": "Ag", "area_percent_of_strongest": 1, "kinetic_energy_and_motion": "Si 84%, O 16%; stretches Si–O"}, {"frequency_cm-1": 815, "symmetry": "Bg", "area_percent_of_strongest": 2, "kinetic_energy_and_motion": "Si 75%, O 25%; stretches Si–O"}, {"frequency_cm-1": 1077, "symmetry": "Ag", "area_percent_of_strongest": 1, "kinetic_energy_and_motion": "O 77%, Si 23%; stretches Si–O"}, {"frequency_cm-1": 1083, "symmetry": "Ag", "area_percent_of_strongest": 1, "kinetic_energy_and_motion": "O 76%, Si 24%; stretches Si–O"}, {"frequency_cm-1": 1086, "symmetry": "Bg", "area_percent_of_strongest": "<1", "kinetic_energy_and_motion": "O 76%, Si 24%; stretches Si–O"}, {"frequency_cm-1": 1095, "symmetry": "Bg", "area_percent_of_strongest": "<1", "kinetic_energy_and_motion": "O 76%, Si 24%; stretches Si–O"}, {"frequency_cm-1": 1096, "symmetry": "Ag", "area_percent_of_strongest": "<1", "kinetic_energy_and_motion": "O 77%, Si 23%; stretches Si–O"}, {"frequency_cm-1": 1186, "symmetry": "Bg", "area_percent_of_strongest": "<1", "kinetic_energy_and_motion": "O 83%, Si 17%; stretches Si–O"}, {"frequency_cm-1": 1197, "symmetry": "Bg", "area_percent_of_strongest": 1, "kinetic_energy_and_motion": "O 84%, Si 16%; stretches Si–O"}, {"frequency_cm-1": 1212, "symmetry": "Ag", "area_percent_of_strongest": "<1", "kinetic_energy_and_motion": "O 79%, Si 21%; stretches Si–O"}], "optical_modes_by_where_symmetry_allows_them": {"Raman": "18Ag + 18Bg", "infrared": "17Au + 16Bu"}, "mean_electronic_permittivity": 2.21}, "measured": ["Measured on SiO2 (amorphous): electronic permittivity 2.25.", "Measured on SiO2 (amorphous): electronic permittivity 2.13 (293 K, square of refractive index)."], "structure": {"cell": {"a": 8.524, "b": 4.939, "c": 9.796, "beta": 124.09}, "sites": [["Si", "4e", 0.1241, 0.107, 0.2876], ["Si", "4e", 0.374, 0.2414, 0.6628], ["O", "4e", 0.057, 0.7041, 0.768], ["O", "4e", 0.1988, 0.1602, 0.1708], ["O", "4e", 0.2959, 0.164, 0.4754], ["O", "4e", 0.4723, 0.5197, 0.2796]], "relaxed_in": "r²SCAN", "starting_structure": "a calculated one from the Materials Project"}, "ground_state": {"method": "r²SCAN", "program": "dft", "energy_above_hull_meV_per_atom": 8, "magnetic_order": "none"}, "notes_on_the_results": {"notes": ["Its lines under 50 cm⁻¹ aren't counted among the strongest, in the shares or in the efficiencies. They lie close to the laser's own line, and their areas go nearly as the inverse square of an unsure frequency. As calculated, and in percent of the strongest line above 50 cm⁻¹, those areas are 12 at 38 and 5 at 47 cm⁻¹.", "The line at 411 cm⁻¹ is 80% as strong as the strongest, so the calculation's error could make them change places.", "In the vibration at 194 cm⁻¹, with the largest move of an atom taken as 0.1 Å, the first-order changes of length include +0.01 to +0.02 Å for Si–O (1.61 Å long).", "For the three strongest lines above 50 cm⁻¹, the sites with at least 15% of the kinetic energy are: Si1 (33%), O2 (19%) and O1 (18%) in the Ag line at 194 cm⁻¹; O4 (40%) and O2 (25%) in the Ag line at 411 cm⁻¹; Si2 (30%), O2 (24%), O4 (22%) and O3 (20%) in the Ag line at 420 cm⁻¹. An element's sites are numbered in the structure's order.", "A separate calculation of its harmonic spectrum, by frozen waves, found no imaginary mode at its own wavevectors.", "The remaining notes are on the crystal's structure and ground state.", "The crystal lies 8 meV per atom above another structure of this formula, a measured one (COD 9005017) in space group P3_221."]}, "run_times": {"this_property": ["r²SCAN DFPT Γ-point phonons, permittivity and Born charges with their ground state (24 atoms, 32 k-points, further k-points of its own for the field's response): 43 s on 16 vCPUs (AMD EPYC).", "r²SCAN DFPT Raman tensors and χ⁽²⁾ with their ground state (24 atoms, 16 k-points, 45-point k-mesh for the density and further k-points of its own for the field's response): 42 s on 16 vCPUs (AMD EPYC).", "Together these used 23 vCPU-minutes."]}}